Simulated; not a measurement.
{"formula": "ZrPd6Cu5", "space_group": "Cmmm", "property": "Bader charges", "method": {"name": "r²SCAN, with Bader's analysis of the density", "program": "our DFT code", "known_error": "In our tests on over 100 crystals, our DFT code's and VASP's mean charges of an element differed by 0.01 e in the median, and by about 0.3 e at most, in perchlorates, where our DFT code's match a calculation with all the electrons."}, "notes": ["Sites are numbered by element in the order of the structure's list, and are given only where an element's atoms differ by 0.05 e or more.", "A Bader charge is not an oxidation state: in a salt it's usually smaller, and in an alloy it also counts how the atoms share the space.", "Our own script averages the atoms' charges, and gives any maximum of the density on a bond between two like atoms of a non-metal or metalloid to those atoms.", "Electrons between the atoms, as in an electride, count as an atom's unless the density has a maximum there."], "structure": {"cell": {"a": 4.024, "b": 12.008, "c": 6.951}, "sites": [["Zr", "2a", 0, 0, 0], ["Pd", "4l", 0, 0.5, 0.258], ["Pd", "8n", 0, 0.1687, 0.2575], ["Cu", "2d", 0, 0, 0.5], ["Cu", "4i", 0, 0.3273, 0], ["Cu", "4j", 0, 0.3361, 0.5]], "relaxed_in": "r²SCAN", "starting_structure": "a calculated one from the Alexandria database"}, "values": {"mean_charges_e": {"Zr": 1.8, "Pd": -0.43, "Cu": 0.16}, "charges_of_unlike_sites_e": {"Pd1": -0.51, "Pd2": -0.4, "Cu1": 0.21, "Cu2": 0.08, "Cu3": 0.22}, "mean_basin_volumes_Å3": {"Zr": 12.0, "Pd": 16.4, "Cu": 11.6}}, "ground_state": {"method": "r²SCAN", "program": "our DFT code", "energy_above_hull_meV_per_atom": 28, "magnetic_order": "none"}, "run_times": {"this_property": ["Our DFT code, r²SCAN single point with Bader charges (12 atoms, 480 k-points): 84 s on 4 vCPUs (Intel Xeon)."]}}